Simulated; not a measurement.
{"step": "Rh(MeCp)(chd)* → Rh(MeCp)* + chd*", "covered_by": "O*, 12 in the cell, or 7.6 a nm²", "abbreviations": {"MeCp": "methylcyclopentadienyl, C6H7", "chd": "1,3-cyclohexadiene, C6H8"}, "face": "Rh(111)", "about": "Part of a network of reactions for the thermal atomic layer deposition of Rh on itself. The slab was cut from the crystal at rev-vdW-DF2's lattice (a = 3.811 Å), and is 6.6 Å thick, with its lowest 50% of atoms held. In rev-vdW-DF2's tests of this slab with Cl, CO and an adatom, a finer k-mesh than the energies' moved an energy of adsorption by up to 0.01 eV (0.6%), a wider cell (where the site was the same) by 0.04 eV (2.1%), and more held layers by 0.06 eV (3.0%), where the percentages are of those energies' mean size. The clean slab has no moment in rev-vdW-DF2, but r²SCAN+rVV10 has a magnetic state that is 3 meV an atom lower, which isn't used.", "method": "Plane-wave PAW DFT in our DFT code. rev-vdW-DF2 made the structures and vibrations, from starts that learned potentials proposed, and r²SCAN+rVV10, optB88-vdW and RPBE are single points on those structures. optB88-vdW is close kin to rev-vdW-DF2, so their agreement shows little. RPBE has no dispersion, so it binds large fragments too weakly, to the slab and to each other. A star marks what is adsorbed. Energies are electronic, with no zero-point energy unless they say so. PET-MAD ran with D3 dispersion. The slab is Rh100, with its lowest 50 atoms held, in a cell of 1.57 nm² by 27.5 Å, with a dipole correction. Its k-mesh is 2×2 shifted for structures and 3×3 for energies, which are extrapolated from a Gaussian smearing of 0.2 eV. Each energy had a search for lower electronic states. rev-vdW-DF2's also tested for a magnet, and the other methods have spin only where it found one. In a bond or a structure the slab's atoms are marked (s) and the layer's (l), and z is from the slab's highest atom under the layer alone. Atoms count as bonded within 1.22 times the sum of their covalent radii plus 0.1 Å, and hollows of different stacking aren't told apart. Wavenumbers are with the slab held still, so by the reduced mass the stretch of a bond to one of its atoms is too low, by up to about half where that atom is much the lighter. The layer is held still too, so the stretch of a heavy atom's bond to one of its light atoms can be several times too low. The layer's copies are spectators, and whatever the equation names is added to them. Every structure has that same count, which stay whole on the slab but are arranged anew, and its energy is taken against the layer alone, as its own search arranged it, which needn't be the lowest way. What is added can squeeze the spectators into the rest of a small cell, which can cost more than on a wide face at this coverage. Only a metal atom that is added, bare or in a complex, may bond to spectators, and not if one of its ligands is their like. Any other bond to one counts as another species, and so as another step. Whether such a layer would form, or last at a process's temperature, isn't tested here. Each reactant and product is at its lowest found, in a cell of its own with the whole layer. But Rh(MeCp)(chd)* was sought by landing the free molecule, so a lower form may lie behind a barrier. A path may pass through such a form, and the values still count from the given one.", "the_layer_alone_in_rev-vdW-DF2": {"copies_by_their_bonds": {"O to 3 Rh": 12}}, "search": "The learned potential PET-MAD began 32 scans, and refined the lowest. DFT tried 2 of its lowest paths, and a lower one may exist. Moves between sites, of the spectators too, are taken to be faster than the step.", "known_errors": ["Against 15 barriers of small molecules on Ru, Rh, Ir and NiAl, derived from measurements (three are those of functionals that match molecular beams, one of them RPBE), the mean absolute error was 0.41 eV (46% of the mean size) in rev-vdW-DF2, 0.50 (55%) in r²SCAN+rVV10, 0.35 (39%) in optB88-vdW and 0.16 (18%) in RPBE. On average rev-vdW-DF2 put the 7 from the gas 0.56 eV (77%) too low, the 5 splittings on the surface 0.29 eV (31%) too low and the 3 recombinations 0.28 eV (22%) too high. In rev-vdW-DF2, 29 differences between them of over 0.2 eV (0.87 on average) were 58% off, and 86% had the right sign. So rev-vdW-DF2 missed our pass mark (0.2 eV and 25%, with differences under 50% off and 85% right in sign). RPBE met it. Trends between faces are barely tested. No measured case had a halogen, a precursor or a large ligand, or was on Mo or a silicide.", "In all 26 whole reactions that were checked against tabulated enthalpies (of metal halides, carbonyls and RuO₄), all four methods put the way from the gaseous precursor to the film too far uphill, by a mean 1.6 to 1.9 eV a molecule (47% to 57% of the mean size). Their spread doesn't show this error, and how it's shared among the steps is unknown.", "That check is of clean faces. Among spectators only two values were checked, water's binding among O on Ru and CO's barrier to burning among O on Rh (with 0.44 of a layer, against the measured 0.5), and the mean absolute error was 0.18 eV (20% of the mean size) in rev-vdW-DF2, 0.33 (37%) in r²SCAN+rVV10, 0.18 (21%) in optB88-vdW and 0.27 (30%) in RPBE. These are too few for a pass.", "A lower arrangement may exist. A fragment that is no step's reactant has seldom had such a start.", "Of 161 random states and tops on covered faces, a search twice as long from another seed found one lower by over 0.1 eV for 29 (18%), by 1.12 eV at most, and only a higher one for 25. It found one for 1 of the 2 that had none.", "In 14 random cases with no spin in the narrower cells, VASP's r²SCAN+rVV10 gave the saddles' heights over their two ends within 0.008 eV of this program's on average (1.0% of their mean size), and 0.04 eV at worst."], "outcome": "The top is a saddle that was converged on DFT's forces, with a negative curvature along its mode. DFT relaxations from its two sides gave the structures before and after it. Those could stop at 0.05 eV/Å, so either may be a shelf and no true minimum. It's the highest point of a path of several stages, not all of which DFT followed. The reactants are still whole on both sides of this saddle, so it only changes how they're bound. A further search went on from there towards the products, and its top lies 0.24 eV lower in rev-vdW-DF2.", "top_above_the_reactants_eV": {"covered": {"rev-vdW-DF2": 0.73, "r²SCAN+rVV10": 0.68, "optB88-vdW": 0.65, "RPBE": 1.35, "range": "0.70 eV, 82% of their mean size (0.08 eV without RPBE)"}, "clean": {"rev-vdW-DF2": 0.96, "r²SCAN+rVV10": 1.06, "optB88-vdW": 0.94, "RPBE": 1.14}}, "top_above_the_free_molecule_eV": {"covered": {"rev-vdW-DF2": -0.43, "r²SCAN+rVV10": -0.66, "optB88-vdW": -0.77, "RPBE": 1.44, "range": "2.21 eV, 268% of their mean size (0.34 eV without RPBE)", "signs": "differ, but only by RPBE's"}, "clean": {"rev-vdW-DF2": -0.39, "r²SCAN+rVV10": -0.67, "optB88-vdW": -0.43, "RPBE": 1.65}}, "rise_of_the_top_from_the_clean_face_eV": {"rev-vdW-DF2": -0.04, "r²SCAN+rVV10": 0.02, "optB88-vdW": -0.34, "RPBE": -0.2, "range": "0.36 eV, 240% of their mean size (0.36 eV without RPBE)", "signs": "too near zero to tell"}, "rates": {"about": "By transition-state theory, at kT/h over the highest in free energy of the top and the two sides, with no tunnelling, diffusion or count of equivalent paths. Where two fragments meet, a constant is per site, and is to be multiplied by both coverages. The adsorbate's atoms vibrate harmonically on a rigid slab, with imaginary modes and those under 50 cm⁻¹ raised to that, which understates the entropy of what is loosely bound. They leave out the layer's own vibrations and the entropy of its arrangements. The products apart have no energy here, so no rise to them is counted.", "°C": [200, 300, 400], "forward": {"rev-vdW-DF2_zero_point_change_to_the_top_eV": 0.0, "rev-vdW-DF2_prefactor_over_the_top_at_300_°C_per_s": "4.3e+11", "log10_rate_constant_per_s": {"rev-vdW-DF2": [3.8, 5.2, 6.1], "r²SCAN+rVV10": [4.4, 5.6, 6.5], "optB88-vdW": [4.6, 5.8, 6.7], "RPBE": [-2.8, -0.3, 1.5], "range": [7.4, 6.1, 5.2], "range_without_RPBE": [0.8, 0.6, 0.6]}}, "from_the_gas": {"about": "Of an ideal gas that is trapped at every collision, and then either leaves or takes this step, on 15 sites a nm². It assumes a free way to where the path begins, which may be a ready hole in the layer, so the real chance may be orders of magnitude lower.", "collisions_per_site_and_s_at_10_Pa": [5000.0, 4500.0, 4200.0], "log10_chance_per_collision_if_the_way_in_is_free": {"rev-vdW-DF2": [-1.7, -2.3, -2.7], "r²SCAN+rVV10": [-0.1, -0.5, -1.0], "optB88-vdW": [0.0, -0.1, -0.4], "RPBE": [-21.6, -18.7, -16.7], "range": [21.6, 18.6, 16.3], "range_without_RPBE": [1.7, 2.2, 2.3]}}}, "in_rev-vdW-DF2": {"apart": {"Rh(MeCp)(chd)*": "no bond to the slab"}, "along_the_path": {"before": {"eV_against_the_top_on_the_structures_mesh": -0.77, "parting_Rh1–C17_Å": 2.13, "bonded": "no bond to the slab"}, "top": {"eV_against_the_top_on_the_structures_mesh": 0.0, "parting_Rh1–C17_Å": 2.1, "bonded": "no bond to the slab; Rh to a spectator's O"}, "after": {"eV_against_the_top_on_the_structures_mesh": -0.49, "parting_Rh1–C17_Å": 2.32, "bonded": "no bond to the slab; Rh to a spectator's O"}}, "at_the_top": {"bonds_to_the_slab_Å": "none, and the nearest contact is 2.44 Å", "own_bonds_Å": {"Rh1–C6": 2.22, "C2–C6": 1.49, "Rh1–C7": 2.16, "C6–C7": 1.44, "Rh1–C9": 2.23, "C7–C9": 1.44, "Rh1–C11": 2.29, "C9–C11": 1.42, "Rh1–C13": 2.27, "C6–C13": 1.43, "C11–C13": 1.43, "Rh1–C15": 2.29, "Rh1–C17": 2.1, "C15–C17": 1.44, "Rh1–C19": 2.2, "C17–C19": 1.42, "C19–C21": 1.5, "C21–C24": 1.53, "C15–C27": 1.38, "C24–C27": 1.48}, "bader_charge_e": 1.14, "bader_charges_e": {"Rh1": 0.69, "C2": 0.04, "C6": -0.05, "C7": -0.08, "C9": -0.06, "C11": -0.06, "C13": -0.05, "C15": -0.07, "C17": -0.08, "C19": -0.06, "C21": 0.05, "C24": 0.02, "C27": -0.01}, "work_function_eV": {"the_layer_alone": 6.37, "with_it": 3.95}, "wavenumbers_cm-1": "42i 43 51 62 77 81 104 113 124 157 164 172 202 210 276 292 321 334 371 388 522 538 543 553 593 614 704 784 793 810 824 842 853 876 901 906 913 923 938 964 970 975 994 1012 1013 1034 1048 1072 1123 1139 1160 1210 1217 1220 1285 1306 1324 1329 1355 1356 1372 1377 1409 1415 1427 1441 1448 1465 1523 2780 2895 2919 2935 2995 3000 3030 3047 3077 3085 3095 3108 3116 3122 3142", "to_the_nearest_spectators_Å": ["Rh1–O(l) 2.26", "H23–O(l) 2.13", "H3–O(l) 2.28"], "structure_Å": "Rh1 0.00 0.00 3.68; C2 0.87 -3.15 4.35; H3 0.42 -3.53 3.42; H4 0.16 -3.26 5.18; H5 1.75 -3.78 4.56; C6 1.30 -1.73 4.19; C7 1.37 -0.71 5.20; H8 1.06 -0.84 6.24; C9 1.96 0.48 4.64; H10 2.14 1.41 5.16; C11 2.25 0.21 3.27; H12 2.69 0.90 2.55; C13 1.84 -1.14 3.01; H14 1.90 -1.63 2.05; C15 -1.06 1.88 4.45; H16 -0.35 2.66 4.72; C17 -1.18 0.70 5.27; H18 -0.70 0.66 6.24; C19 -1.90 -0.40 4.72; H20 -1.89 -1.34 5.27; C21 -3.12 -0.14 3.88; H22 -3.99 -0.09 4.57; H23 -3.32 -0.99 3.21; C24 -3.03 1.15 3.06; H25 -3.04 0.92 1.98; H26 -3.92 1.79 3.17; C27 -1.85 2.01 3.32; H28 -1.68 2.84 2.64; O(l) -0.71 -0.53 1.59; O(l) -3.69 -1.18 1.12; O(l) 0.28 -3.68 1.15"}}, "notes": ["Rh(MeCp)(chd)* is bound differently on the clean face (C to 1 Rh (×4)), so the two faces' values are of unlike states.", "On the clean face, the saddle's mode hardly changes the reacting Rh–C distance, so it's mainly another motion, such as a turn, a slide or an approach to the slab.", "The two faces' tops are bound in unlike ways, so their difference includes a change of path."], "doubts": ["The barrier to getting through the layer from the gas has no estimate here, and may be what limits this step.", "Some of these results are doubtful; see the notes after them."], "notes_on_the_results": {"doubts": ["Rh(MeCp)(chd)* has no bond to the surface, but a Bader charge of +0.54 e in rev-vdW-DF2. The energy of such a transfer of charge depends on the cell's area, and these functionals tend to overstate it.", "The clean face's top has a moment, but r²SCAN+rVV10 would make the whole slab a magnet. So that method ran without spin, and its energy includes rev-vdW-DF2's change with spin, of -0.02 eV."]}, "run_times": ["a search for a fragment's layers with the learned potential PET-MAD (133 atoms): 1,316 s on 16 vCPUs (AMD EPYC).", "anneals by molecular dynamics, and relaxations with a learned potential, and not DFT (112 atoms): 91 s on one shared H100.", "relaxations with a learned potential, and not DFT (112 atoms): 1 s on one shared H100.", "rev-vdW-DF2 relaxation of a slab in our DFT code, 5 runs (112 atoms): 83 to 213 s each on 16 vCPUs (AMD EPYC, Intel Xeon).", "rev-vdW-DF2 single point on a slab in our DFT code, with a search for lower electronic states, 3 runs (112 atoms): 72 to 828 s each on 16 vCPUs (AMD EPYC).", "a search for a fragment's poses with the learned potential PET-MAD (128 atoms): 1,132 s on 16 vCPUs (AMD EPYC).", "a search for a step's saddles with the learned potential PET-MAD, 3 runs (128 to 140 atoms): 2,367 to 11,138 s each on 16 vCPUs (Intel Xeon).", "a search for a fragment's poses among spectators with the learned potential PET-MAD (140 atoms): 518 s on 16 vCPUs (Intel Xeon).", "rev-vdW-DF2 search for a saddle and its ends in our DFT code, with the learned potential PET-MAD choosing the steps, 2 runs (140 atoms): 3,267 to 36,338 s each on 16 vCPUs (Intel Xeon).", "r²SCAN+rVV10 single point on a slab in our DFT code, with a search for lower electronic states, 2 runs (112 to 140 atoms): 408 to 911 s each on 16 vCPUs (AMD EPYC, Intel Xeon).", "optB88-vdW single point on a slab in our DFT code, with a search for lower electronic states, 2 runs (112 to 140 atoms): 104 to 311 s each on 16 vCPUs (AMD EPYC, Intel Xeon).", "RPBE single point on a slab in our DFT code, with a search for lower electronic states, 2 runs (112 to 140 atoms): 100 to 447 s each on 16 vCPUs (AMD EPYC, Intel Xeon).", "rev-vdW-DF2 single point on a slab in our DFT code, with a search for lower electronic states (140 atoms): 437 s on 32 vCPUs (AMD EPYC).", "a run of our DFT code that needed more memory, 5 runs (140 atoms): 1,212 to 3,751 s each on 16 vCPUs (Intel Xeon).", "rev-vdW-DF2 force constants of an adsorbate by finite differences in our DFT code, 5 runs (140 atoms): 1,619 to 4,845 s each on 32 vCPUs (AMD EPYC, Intel Xeon)."]}